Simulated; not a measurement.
{"formula": "NdZnSbO", "space_group": "P4/nmm", "property": "relaxed structure and formation energy", "method": {"name": "r²SCAN", "program": "our DFT code", "known_error": "On compounds of trivalent lanthanides with 4f in the core in our tests, it missed measured volumes by 1.5% and five formation enthalpies by 0.1 eV per atom on average. Its competing phases and elements may have used one too. Put on one zero, their energies agreed within 0.13 meV per atom in nine of ten, but about one magnetic run in fifty ended in another state."}, "notes": ["A learned potential took the relaxation's first steps, and DFT finished it. No distortion of lower symmetry was looked for, except any that an order of spins or orbitals brings, so the crystal may be unstable against one.", "The values with spin–orbit coupling rest on a further run, with no atom moved. All the others leave it out.", "The hull is built from a list of measured and predicted phases of these elements, in the same method. Most of those were relaxed by a learned potential and then loosely by DFT, which in a few left the potential's cell as it was.", "Our list of phases has no other structure of this formula, so none was compared.", "Nd is calculated as trivalent, with its 4f electrons held in the core, so their moment and levels are left out. Its PAW file is pslibrary's, regenerated with an added f projector that was set by agreement with VASP.", "Holding 4f in the core leaves false steps in formation energy from one lanthanide to the next. In our tests against measurement, and relative to La₂O₃, the sesquioxides in plain r²SCAN are bound too weakly by 0.4 eV for each Pr, 0.25 for Nd and 0.1 for Sm, and too strongly by up to 0.1 for Tb to Er and 0.2 for Tm. Gd's and Lu's, with 4f in the valence, are 0.15 and 0.2 too weak on that scale. The steps are smaller in alloys. The energy above the hull mostly cancels these steps. A frozen 4f shell overstates the lanthanides' contraction. In our r²SCAN tests against measured cells, insulators' volumes were typically 2% too large with Pr or Nd and 1 to 2% too small with Dy to Tm, against 0.5% too large with Y, La or Lu.", "With spin–orbit coupling a gap in r²SCAN is usually too narrow, unless the bands are inverted, so it needn't be nearer the real one than the gap without.", "Its values with spin–orbit coupling are our DFT code's without it, plus the changes that VASP finds in r²SCAN, since our DFT code can't add it with our PAW files that hold 4f electrons in the core."], "caution": "Some of these results are doubtful; see the notes after them.", "values": {"formation_energy_eV_per_atom": -1.846, "energy_above_hull_meV_per_atom": 0, "band_gap_eV": 0.46, "gap_is_direct": true, "least_direct_gap_eV": 0.46, "density_g_per_cm3": 6.93, "volume_Å3_per_atom": 20.81, "magnetic_order_without_4f_moments": "none", "formation_energy_with_spin_orbit_eV_per_atom": -1.841, "band_gap_with_spin_orbit_eV": 0.22, "least_direct_gap_with_spin_orbit_eV": 0.22, "dimensions_of_bonding": 3, "is_polar": false, "nearest_neighbours_Å": {"Nd–O": 2.37, "Zn–Sb": 2.71}, "neighbours": {"Nd": "4 O at 2.37 Å, 4 Sb at 3.53 Å and 4 Nd at 3.70 Å [1 more Sb at 4.18 Å]", "Zn": "4 Sb at 2.71 Å and 4 Zn at 2.95 Å", "Sb": "4 Zn at 2.71 Å and 4 Nd at 3.53 Å [1 more Nd at 4.18 Å]", "O": "4 Nd at 2.37 Å [ONd₄ tetrahedron, angles 103 to 123°]"}, "lowest_mixture_of_other_formulas": [{"formula": "Nd2SbO2", "space_group": "I4/mmm", "share_of_atoms": 0.523, "formation_energy_eV_per_atom": -2.849, "structure_is_from": "the Materials Project"}, {"formula": "ZnSb2", "space_group": "P2_1/c", "share_of_atoms": 0.218, "formation_energy_eV_per_atom": -0.097, "structure_is_by_analogy": true}, {"formula": "NdZn13", "space_group": "Fm-3c", "share_of_atoms": 0.191, "formation_energy_eV_per_atom": -0.228, "structure_is_by_analogy": true}, {"formula": "Nd2O3", "space_group": "Ia-3", "share_of_atoms": 0.068, "formation_energy_eV_per_atom": -3.616, "structure_is_from": "the Materials Project"}], "energy_above_that_mixture_meV_per_atom": -46}, "structure": {"origin_choice": 2, "cell": {"a": 4.171, "c": 9.57}, "sites": [["Nd", "2c", 0.25, 0.25, 0.3829], ["Zn", "2a", 0.75, 0.25, 0], ["Sb", "2c", 0.25, 0.25, 0.8191], ["O", "2b", 0.75, 0.25, 0.5]], "relaxed_in": "r²SCAN", "before_relaxation": {"source": "a calculated one from the Materials Project", "space_group": "P4/nmm", "origin_choice": 2, "cell": {"a": 4.194, "c": 9.654}, "sites": [["Nd", "2c", 0.25, 0.25, 0.3839], ["Zn", "2a", 0.75, 0.25, 0], ["Sb", "2c", 0.25, 0.25, 0.8169], ["O", "2b", 0.75, 0.25, 0.5]]}}, "notes_on_the_results": {"notes": ["With a gap as narrow as this crystal's, r²SCAN can put the wrong valley lowest, as it does in Ge.", "Through its 4 O, Nd shares edges with 4 Nd, and corners with 4 Nd (Nd–O–Nd 123°). That count leaves out Zn and Sb.", "The formation energy is relative to double hcp Nd, hcp Zn, rhombohedral Sb and O₂ molecules.", "The relaxed crystal is itself among the listed phases, one from the Materials Project, and the Materials Project or the COD lists a sample in its space group.", "No moments survive from a start with parallel spins.", "The band gap is direct, at Γ. The valence bands are as high at a point near k = (0.13, 0, 0), to within 0.01 eV. Here k is in the reciprocal axes of the conventional cell.", "In VASP's r²SCAN, the gap with spin–orbit coupling is 0.22 eV, against 0.44 eV without it. Its band edges weren't searched for again with spin–orbit coupling, so its gap with that may be too wide. Its two gaps alone don't show whether spin–orbit coupling has inverted the bands.", "Without spin–orbit coupling, a narrow gap in r²SCAN of a compound of Sb, Te, Hg or Tl can be too wide as well as too narrow."]}, "run_times": {"relaxation_and_ground_state": ["Our DFT code, r²SCAN single point, 2 runs (8 atoms): 8 s (64 k-points, spin-polarised) and 8 s (256 k-points) on 4 vCPUs (AMD EPYC).", "Our DFT code, r²SCAN relaxation (8 atoms, 100 k-points, 6 steps): 14 s on 4 vCPUs (AMD EPYC).", "Our DFT code, r²SCAN single point with band energies, 2 runs (8 atoms, 128 k-points): 8 s (bands at 10 k-points) and 10 s (bands at 92 k-points) on 4 vCPUs (AMD EPYC)."]}}